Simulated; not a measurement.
{"formula": "ZnV2O6", "space_group": "C2/m", "property": "Seebeck coefficient against doping and temperature", "of": {"carriers": "holes"}, "method": {"name": "Boltzmann equation at a constant relaxation time, on HSE06's bands with spin–orbit coupling, as our own script fitted them to its levels and r²SCAN's", "program": "The DFT code and BoltzTraP2 26.3.1"}, "notes": ["BoltzTraP2 interpolated the bands from 393 k-points that symmetry leaves distinct, and misses further points near the edges by about 1 meV.", "Each mass is that of one parabolic band with as many holes and the same conductivity or Seebeck coefficient.", "The values without an axis are for grains of all orientations side by side. In so low a symmetry the axes are the conductivity's principal ones, which are found anew at each doping and temperature.", "While one sign of carrier conducts, the coefficient depends on how the relaxation time changes with energy, and not on its length. The second set of values has scattering in proportion to the density of states, which in doped crystals missed measurements by more, nearly always falling short, and sometimes had the wrong sign.", "Doping only moves the Fermi level in the static crystal's bands, which is crude at 10²¹ per cm³. Phonon drag and polarons are left out, and whether the crystal can be so doped or so heated isn't calculated.", "The remaining notes are on the crystal's structure and ground state.", "A measured crystal that otherwise matches it is reported with a distortion to a lower symmetry, which the calculated one lacks.", "In our tests on thirteen oxides of pentavalent V, the gap in r²SCAN was from 13% narrower than the measured one to 30% wider, and more often wider."], "caution": "Some of these results are doubtful; see the notes after them.", "structure": {"cell": {"a": 9.265, "b": 3.477, "c": 6.633, "beta": 110.34}, "sites": [["Zn", "2a", 0, 0, 0], ["V", "4i", 0.1958, 0, 0.6607], ["O", "4i", 0.0379, 0, 0.7276], ["O", "4i", 0.3059, 0, 0.4325], ["O", "4i", 0.3458, 0, 0.8888]], "relaxed_in": "r²SCAN", "starting_structure": "a measured one from the Crystallography Open Database"}, "values": {"net_doping_per_cm3": [1e+18, 1e+19, 1e+20, 1e+21], "seebeck_coefficient_microvolt_per_K": {"300 K": [621, 424, 232, 81], "600 K": [713, 515, 319, 139], "900 K": [763, 565, 368, 178]}, "seebeck_coefficient_with_scattering_by_density_of_states_microvolt_per_K": {"300 K": [567, 370, 182, 45], "600 K": [656, 458, 262, 88], "900 K": [705, 507, 310, 122]}, "seebeck_coefficient_by_axis_microvolt_per_K": {"best conducting": {"300 K": [618, 421, 229, 76], "600 K": [705, 506, 310, 128], "900 K": [749, 551, 353, 162]}, "second": {"300 K": [622, 425, 233, 82], "600 K": [716, 518, 322, 143], "900 K": [767, 568, 371, 181]}, "third": {"300 K": [630, 433, 241, 95], "600 K": [735, 537, 342, 165], "900 K": [795, 597, 400, 212]}}, "conductivity_over_relaxation_time_1e18_per_ohm_m_s": {"300 K": [0.02, 0.2, 1.9, 18], "600 K": [0.018, 0.18, 1.8, 16], "900 K": [0.015, 0.15, 1.5, 14]}, "conductivity_over_relaxation_time_by_axis_1e18_per_ohm_m_s": {"best conducting": {"300 K": [0.031, 0.31, 3.1, 27], "600 K": [0.027, 0.27, 2.7, 23], "900 K": [0.022, 0.22, 2.2, 19]}, "second": {"300 K": [0.02, 0.2, 2.0, 18], "600 K": [0.018, 0.18, 1.8, 17], "900 K": [0.016, 0.16, 1.6, 15]}, "third": {"300 K": [0.0079, 0.079, 0.79, 8.1], "600 K": [0.008, 0.08, 0.8, 8.1], "900 K": [0.0078, 0.078, 0.78, 7.7]}}, "fermi_level_below_the_valence_band_top_eV": {"300 K": [-0.12, -0.06, 0.0, 0.12], "600 K": [-0.3, -0.18, -0.06, 0.1], "900 K": [-0.51, -0.33, -0.15, 0.06]}, "conductivity_mass_in_electron_masses": {"300 K": [1.4, 1.4, 1.4, 1.6], "600 K": [1.6, 1.6, 1.6, 1.8], "900 K": [1.9, 1.9, 1.9, 2.1]}, "seebeck_mass_in_electron_masses": {"300 K": [2.7, 2.7, 2.7, 2.8], "600 K": [2.7, 2.7, 2.7, 2.8], "900 K": [2.7, 2.7, 2.7, 2.6]}, "highest_power_factor_over_relaxation_time_1e10_W_per_m_K2_s": {"300 K": 13, "600 K": 31, "900 K": 44}, "doping_at_that_power_factor_per_cm3": {"300 K": 4e+20, "600 K": 8e+20, "900 K": 1e+21}, "seebeck_coefficient_at_that_power_factor_microvolt_per_K": {"300 K": 136, "600 K": 156, "900 K": 178}, "gap_of_these_bands_eV": 3.81}, "ground_state": {"method": "r²SCAN", "program": "dft", "energy_above_hull_meV_per_atom": 4, "magnetic_order": "none"}, "notes_on_the_results": {"notes": ["The bands are r²SCAN's, corrected by a fit to HSE06's own levels at 64 k-points. Near the edges the fit misses a point that is left out of it by about 3 meV, on average.", "The bands have a gap of 3.81 eV, against a gap of 2.62 eV in r²SCAN with spin–orbit coupling.", "Within 0.3 eV of their top, the valence bands have maxima at the zone-boundary point k = (0.5, 0.5, −0.5) (2 valleys). Here k is in the reciprocal axes of the conventional cell. Valleys with a barrier of under 15 meV between them count as one.", "The highest power factor is sought among the dopings of 10¹⁷ to 10²¹ per cm³ that give the coefficient the carriers' own sign, and leave the Fermi level within 0.5 eV of the gap. At 900 K it is still rising at one of those limits.", "The remaining notes are on the crystal's structure and ground state.", "The crystal's relaxation began in space group C2 with 9 atoms in the primitive cell, and ended within 0.03 Å of the higher symmetry of space group C2/m."], "on_the_method": {"known_error": "In our only tests with gaps over 1 eV in r²SCAN, on three oxides and TiCoSb, whose gaps reach 2.2 eV, it fell short of all 14 measured coefficients, typically by a third."}}, "run_times": {"this_property": ["r²SCAN+SOC single point with band energies, 5 runs (9 atoms, 108 k-points): from 8 s (bands at 18 k-points) to 26 s (bands at 134 k-points) on 16 vCPUs (AMD EPYC), summing to 81 s.", "Gaussian-process model of a hybrid's correction to the bands, 3 runs: 2 s each on 4 vCPUs (AMD EPYC), summing to 6 s.", "HSE06+SOC single point with band energies, 2 runs (9 atoms, 50 k-points, light settings): 64 s (bands at 20 k-points) and 89 s (bands at 26 k-points) on 16 vCPUs (AMD EPYC).", "BoltzTraP2, band interpolation and Boltzmann transport (9 atoms, 10 bands, 393 irreducible k-points): 7 s on 4 vCPUs (AMD EPYC).", "BoltzTraP2, band interpolation and search for valleys (9 atoms, 10 bands, 393 irreducible k-points): 3 s on 4 vCPUs (AMD EPYC).", "Together these used 63 vCPU-minutes."]}}